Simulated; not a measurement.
{"formula": "GaBO3", "space_group": "R-3c", "property": "Seebeck coefficient against doping and temperature", "of": {"carriers": "electrons"}, "method": {"name": "Boltzmann equation at a constant relaxation time, on HSE06's bands with spin–orbit coupling, as our own script fitted them to its levels and r²SCAN's", "program": "The DFT code and BoltzTraP2 26.3.1"}, "notes": ["BoltzTraP2 interpolated the bands from 256 k-points that symmetry leaves distinct, and misses further points near the edges by about 1 meV.", "Each mass is that of one parabolic band with as many electrons and the same conductivity or Seebeck coefficient.", "The values without an axis are for grains of all orientations side by side.", "While one sign of carrier conducts, the coefficient depends on how the relaxation time changes with energy, and not on its length. The second set of values has scattering in proportion to the density of states, which in doped crystals missed measurements by more, nearly always falling short, and sometimes had the wrong sign.", "The highest power factor is sought among the dopings of 10¹⁷ to 10²¹ per cm³ that give the coefficient the carriers' own sign, and leave the Fermi level within 0.5 eV of the gap.", "Doping only moves the Fermi level in the static crystal's bands, which is crude at 10²¹ per cm³. Phonon drag and polarons are left out, and whether the crystal can be so doped or so heated isn't calculated.", "The remaining notes are on the crystal's structure and ground state.", "The gap in r²SCAN is typically 20 to 30% too narrow, by our tests."], "caution": "Some of these results are doubtful; see the notes after them.", "structure": {"cell": {"a": 4.572, "c": 14.198}, "sites": [["Ga", "6b", 0, 0, 0], ["B", "6a", 0, 0, 0.25], ["O", "18e", 0.301, 0, 0.25]], "relaxed_in": "r²SCAN", "starting_structure": "a measured one from the Crystallography Open Database"}, "values": {"net_doping_per_cm3": [1e+18, 1e+19, 1e+20, 1e+21], "seebeck_coefficient_microvolt_per_K": {"300 K": [-442, -249, -90, -21], "600 K": [-533, -336, -155, -42], "900 K": [-587, -389, -200, -62]}, "seebeck_coefficient_with_scattering_by_density_of_states_microvolt_per_K": {"300 K": [-391, -203, -61, -12], "600 K": [-484, -288, -115, -23], "900 K": [-537, -340, -156, -36]}, "seebeck_coefficient_by_axis_microvolt_per_K": {"a": {"300 K": [-442, -249, -90, -20], "600 K": [-533, -336, -154, -41], "900 K": [-586, -389, -200, -60]}, "c": {"300 K": [-441, -248, -90, -25], "600 K": [-534, -338, -157, -50], "900 K": [-591, -394, -206, -72]}}, "conductivity_over_relaxation_time_1e18_per_ohm_m_s": {"300 K": [0.048, 0.47, 4.6, 40], "600 K": [0.046, 0.46, 4.5, 40], "900 K": [0.045, 0.45, 4.4, 40]}, "conductivity_over_relaxation_time_by_axis_1e18_per_ohm_m_s": {"a": {"300 K": [0.063, 0.62, 6.1, 52], "600 K": [0.061, 0.61, 5.9, 52], "900 K": [0.059, 0.59, 5.8, 51]}, "c": {"300 K": [0.018, 0.18, 1.7, 17], "600 K": [0.017, 0.17, 1.7, 17], "900 K": [0.017, 0.17, 1.7, 17]}}, "fermi_level_above_the_conduction_band_bottom_eV": {"300 K": [-0.07, 0.0, 0.11, 0.5], "600 K": [-0.19, -0.07, 0.09, 0.49], "900 K": [-0.33, -0.15, 0.06, 0.48]}, "conductivity_mass_in_electron_masses": {"300 K": [0.59, 0.59, 0.61, 0.7], "600 K": [0.61, 0.61, 0.62, 0.7], "900 K": [0.62, 0.63, 0.64, 0.71]}, "seebeck_mass_in_electron_masses": {"300 K": [0.67, 0.67, 0.68, 0.7], "600 K": [0.68, 0.68, 0.69, 0.7], "900 K": [0.69, 0.69, 0.69, 0.7]}, "highest_power_factor_over_relaxation_time_1e10_W_per_m_K2_s": {"300 K": 3.9, "600 K": 11, "900 K": 20}, "doping_at_that_power_factor_per_cm3": {"300 K": 5e+19, "600 K": 1e+20, "900 K": 3e+20}, "seebeck_coefficient_at_that_power_factor_microvolt_per_K": {"300 K": -130, "600 K": -132, "900 K": -135}, "gap_of_these_bands_eV": 6.25}, "ground_state": {"method": "r²SCAN", "program": "dft", "energy_above_hull_meV_per_atom": 0, "magnetic_order": "none"}, "notes_on_the_results": {"notes": ["The bands are r²SCAN's, corrected by a fit to HSE06's own levels at 59 k-points. Near the edges the fit misses a point that is left out of it by about 2 meV, on average.", "The bands have a gap of 6.25 eV, against a gap of 5.03 eV in r²SCAN with spin–orbit coupling.", "Within 0.3 eV of their bottom, the conduction bands have minima at Γ (one valley)."], "on_the_method": {"known_error": "In our only tests with gaps over 1 eV in r²SCAN, on three oxides and TiCoSb, whose gaps reach 2.2 eV, it fell short of all 14 measured coefficients, typically by a third."}}, "run_times": {"this_property": ["r²SCAN+SOC single point with band energies, 3 runs (10 atoms, 100 k-points): from 7 s (bands at 28 k-points) to 24 s (bands at 201 k-points) on 16 vCPUs (AMD EPYC), summing to 40 s.", "r²SCAN+SOC single point with band energies, 2 runs (10 atoms, 100 k-points): 11 s (bands at 13 k-points) and 13 s (bands at 15 k-points) on 4 vCPUs (AMD EPYC).", "Gaussian-process model of a hybrid's correction to the bands, 3 runs: 2 s each on 4 vCPUs (AMD EPYC), summing to 6 s.", "HSE06+SOC single point with band energies, 2 runs (10 atoms, 4×4×4 k-mesh, light settings): 48 s (bands at 20 k-points) and 51 s (bands at 26 k-points) on 16 vCPUs (AMD EPYC).", "BoltzTraP2, band interpolation and Boltzmann transport (10 atoms, 6 bands, 256 irreducible k-points): 7 s on 4 vCPUs (AMD EPYC).", "BoltzTraP2, band interpolation and search for valleys (10 atoms, 6 bands, 256 irreducible k-points): 3 s on 4 vCPUs (AMD EPYC).", "Together these used 40 vCPU-minutes."]}}